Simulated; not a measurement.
{"formula": "CsPuGeSe4", "space_group": "P-1", "property": "relaxed structure and formation energy", "method": {"name": "r²SCAN+rVV10", "program": "dft", "known_error": "On compounds of Pa to Cm in our tests, with or without rVV10, it missed over 50 measured formation enthalpies by 0.07 to 0.08 eV per atom and 147 volumes by 2.2% on average."}, "notes": ["A learned potential took the relaxation's first steps, and DFT finished it. No distortion of lower symmetry was looked for, except any that an order of spins or orbitals brings, so the crystal may be unstable against one.", "The values with spin–orbit coupling rest on a further run, with no atom moved and the spins started along c. All the others leave it out. With Pa to Cm we haven't tested the coupling's effect on the formation energy against measurement, and it can differ much between functionals and between programs.", "The hull is built from a list of measured and predicted phases of these elements, in the same method. Most of those were relaxed by a learned potential and then loosely by DFT, which in a few left the potential's cell as it was.", "In our tests the cohesive energies of Th to Cm missed by up to 1 eV per atom.", "The density takes Pu's mass number as 244.", "A label such as Se1 counts that element's sites, in the structure's order.", "Our list of phases has no other structure of this formula, so none was compared.", "A partly filled 5f shell has several states in r²SCAN, and a calculation can end in one that is up to 0.1 eV per atom above the lowest, with another gap and another ranking of the magnetic orders. An order of the 5f electrons can distort a crystal far more here than it really does: in our tests it strained a cubic one by 3.5%.", "The moments on plutonium are the spins alone, without the orbital moment, which opposes the spin and is usually as large or larger. The real moments on plutonium, and their order, may be quite different, or they may vanish. With five 5f electrons plutonium's real moment is about 1 μB at most, and with six it is zero, so a larger spin here doesn't mean a larger real moment.", "Plutonium has no stable isotope, so this crystal is radioactive.", "With spin–orbit coupling a gap in r²SCAN+rVV10 is usually too narrow, so it needn't be nearer the real one than the gap without.", "r²SCAN+rVV10 can choose the wrong magnetic order, or give one to a crystal that really has none."], "caution": "Some of these results are doubtful; see the notes after them.", "values": {"formation_energy_eV_per_atom": -1.252, "energy_above_hull_meV_per_atom": 0, "cohesive_energy_eV_per_atom": 4.02, "band_gap_eV": 0.75, "gap_is_direct": true, "least_direct_gap_eV": 0.75, "density_g_per_cm3": 5.84, "volume_Å3_per_atom": 31.09, "magnetic_order": "ferromagnetic", "kind_of_order_is_decided_in_this_method": false, "net_moment_μB_per_formula_unit": 5.0, "formation_energy_with_spin_orbit_eV_per_atom": -1.235, "band_gap_with_spin_orbit_eV": 0.61, "dimensions_of_bonding": 3, "is_polar": false, "nearest_neighbours_Å": {"Ge–Se": 2.33, "Pu–Se": 2.95, "Cs–Se": 3.49}, "neighbours": {"Cs": "9 Se (8 at 3.49 to 3.80 and 1 at 4.35 Å) and 1 Ge at 4.01 Å [1 more Se at 4.74 Å]", "Pu": "7 Se at 2.95 to 3.16 Å", "Ge": "4 Se (1 at 2.33, 1 at 2.35 and 2 at 2.36 Å) [GeSe₄ tetrahedron, angles 102 to 116°]", "Se1 and Se2": "1 Ge at 2.35 to 2.36 Å, 2 Pu at 3.01 to 3.08 Å and 2 Cs at 3.71 to 3.80 Å", "Se3": "1 Ge at 2.33 Å, 1 Pu at 2.96 Å and 4 Cs (1 at 3.70, 2 at 3.77 and 1 at 4.35 Å)", "Se4": "1 Ge at 2.36 Å, 2 Pu at 2.95 and 3.16 Å and 1 Cs at 3.49 Å"}, "shortest_distances_of_other_pairs_Å": {"Pu–Ge": 3.58}, "lowest_mixture_of_other_formulas": [{"formula": "Cs2Ge2Se5", "space_group": "C2/c", "share_of_atoms": 0.643, "formation_energy_eV_per_atom": -0.845, "structure_is_from": "OQMD"}, {"formula": "Pu2Se3", "space_group": "Pnma", "share_of_atoms": 0.357, "formation_energy_eV_per_atom": -1.929, "structure_is_from": "the Materials Project"}], "energy_above_that_mixture_meV_per_atom": -20}, "structure": {"cell": {"a": 6.808, "b": 7.055, "c": 9.661, "alpha": 89.33, "beta": 70.68, "gamma": 83.95}, "sites": [["Cs", "2i", 0.2502, 0.2475, 0.4423], ["Pu", "2i", 0.2357, 0.2062, 0.9502], ["Ge", "2i", 0.2139, 0.7495, 0.1712], ["Se", "2i", 0.0006, 0.5022, 0.1937], ["Se", "2i", 0.0339, 0.9782, 0.7815], ["Se", "2i", 0.4187, 0.7319, 0.3234], ["Se", "2i", 0.4264, 0.7747, 0.9246]], "relaxed_in": "r²SCAN+rVV10", "before_relaxation": {"source": "a calculated one from the Alexandria database", "space_group": "P2_1/m", "cell": {"a": 6.845, "b": 7.077, "c": 9.925, "beta": 108.5}, "sites": [["Cs", "2e", 0.2484, 0.25, 0.4409], ["Pu", "2e", 0.2706, 0.25, 0.95], ["Ge", "2e", 0.7186, 0.25, 0.8353], ["Se", "2e", 0.9185, 0.25, 0.68], ["Se", "2e", 0.9336, 0.25, 0.0752], ["Se", "4f", 0.4847, 0.5105, 0.801]]}}, "notes_on_the_results": {"notes": ["The crystal's relaxation began in space group P2_1/m with 14 atoms in the primitive cell, and didn't keep that symmetry.", "Through its 7 Se, Pu shares edges with 3 Pu and 3 Ge, and a corner with 1 Ge. Through its 4 Se, Ge shares edges with 3 Pu, and a corner with 1 Pu. That count leaves out Cs.", "The formation energy is relative to bcc Cs, distorted δ-Pu (not its usual form, antiferromagnetic in r²SCAN+rVV10, unlike the real metal), diamond Ge and trigonal Se.", "The magnetic order is undecided, since an order that lay near or below parallel spins in rougher runs has no final run on this structure.", "The band gap is direct, at Γ. Both edges of the gap belong to the majority spin. r²SCAN puts the filled 5f levels of plutonium too high and the empty ones too low, so the real gap may be much wider than r²SCAN's."]}, "run_times": {"relaxation_and_ground_state": ["The learned potential PET-OMat, first guess at the structure, which DFT may not use (14 atoms): 9 s on 4 vCPUs (AMD EPYC).", "r²SCAN+rVV10 single point (14 atoms, 24 k-points, spin-polarised): 6.3 min on 4 vCPUs (Intel Xeon).", "r²SCAN+rVV10 single point, 23 runs (spin-polarised): from 19 s (14 atoms, 30 k-points, light settings) to 16 min (28 atoms, 48 k-points) on 16 vCPUs, summing to 72 min.", "r²SCAN+rVV10 relaxation, 2 runs (spin-polarised): 11 min (14 atoms, 48 k-points, 9 steps) and 36 min (28 atoms, 24 k-points, 14 steps) on 16 vCPUs (Intel Xeon).", "r²SCAN+rVV10 single point with band energies, 3 runs (14 atoms, spin-polarised): from 1.9 min (32 k-points, bands at 17 k-points) to 7.5 min (112 k-points, bands at 190 k-points) on 16 vCPUs (Intel Xeon), summing to 14 min.", "r²SCAN+rVV10+SOC single point with band energies, 2 runs (14 atoms, 32 k-points): 11 min (bands at 17 k-points) and 21 min (with a search for the band edges over many further k-points) on 16 vCPUs.", "Together these used 44 vCPU-hours."]}}